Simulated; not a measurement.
{"formula": "CaIn2TiO6", "space_group": "R3", "property": "lattice thermal conductivity", "of": {"temperature_K": 300}, "method": {"name": "the phonons' Boltzmann equation with three-phonon, four-phonon and isotope scattering, and wave-like tunnelling between branches, on forces from r²SCAN", "program": "The DFT code, phono3py 4.13 and FourPhonon 1.3, with our own scripts for the force constants", "known_error": "In our test of r²SCAN near 300 K on 44 crystals that are bonded in three dimensions, it lay typically 13% above single crystals' measured values and 50% above polycrystals', and one in ten was off by a factor of 2."}, "notes": ["The crystal is taken as perfectly ordered, and any mixing of its elements on one kind of site, as in a solid solution, would usually lower the conductivity, and greatly if their masses differ widely.", "The conductivity is a mean over directions, for the perfect lattice as it is at 0 K, whether or not that survives to this temperature.", "The force constants were fitted to the forces in 142 randomly displaced supercells, with Born charges found by perturbation theory with r²SCAN.", "The strongest bonds set the cubic forces' share, which says little of a loosely held atom.", "The carriers' medians are weighted by the heat that each mode carries, and that of the free path needn't be the product of the other two. These medians follow whichever modes still carry the heat, so more scattering can raise them.", "Branches are counted from the lowest at each wavevector.", "The phonons' mesh has 1,089 wavevectors, and a listed mode's share of the heat is that of all its equivalent wavevectors together. The modes nearest Γ also stand for the longer waves that the mesh misses, so their shares, and those of the lowest frequencies, depend on the mesh.", "Tunnelling between branches is in the conductivity, and is left out of the shares of the heat and of the medians.", "An element's sites are numbered in the order in which the structure lists them.", "Wavevectors q are in the reciprocal axes of the conventional cell.", "The remaining notes are on the crystal's structure and ground state.", "In a wide-gap oxide of Ti, V, Nb, Ta, Mo or W, the gap in r²SCAN is typically 0 to 15% below the measured edge of absorption, by our tests."], "structure": {"cell": {"a": 5.449, "c": 14.524}, "sites": [["Ca", "3a", 0, 0, 0], ["In", "3a", 0, 0, 0.2178], ["In", "3a", 0, 0, 0.7209], ["Ti", "3a", 0, 0, 0.5118], ["O", "9b", 0.0282, 0.338, 0.1181], ["O", "9b", 0.0676, 0.6858, 0.2745]], "relaxed_in": "r²SCAN", "starting_structure": "a calculated one from the Alexandria database"}, "values": {"conductivity_W_per_m_K": 7.6, "conductivity_by_axis_W_per_m_K": {"a": 7.8, "b": 7.8, "c": 7.2}, "isotopically_pure_conductivity_W_per_m_K": 7.6, "conductivity_in_100_nm_grains_W_per_m_K": 4.2, "conductivity_by_axis_within_one_100_nm_grain_W_per_m_K": {"a": 4.3, "b": 4.3, "c": 4.1}, "frequency_below_which_heat_is_carried_in_100_nm_grains_cm-1": {"50%": 77, "90%": 205}, "percent_of_heat_by_the_lowest_three_branches_in_100_nm_grains": 78, "lattice_thermal_diffusivity_mm2_per_s": 2.9, "isochoric_heat_capacity_MJ_per_m3_K": 2.62, "heat_carriers": {"median_free_path_nm": 76, "median_speed_km_per_s": 3.4, "median_lifetime_ps": 19, "percent_of_heat_capacity_that_carries_half_the_heat": 0.42}, "frequency_below_which_heat_is_carried_cm-1": {"50%": 62, "90%": 126}, "percent_of_heat_by_frequency_cm-1": {"0 to 25": 9, "25 to 50": 35, "50 to 75": 22, "75 to 100": 19, "100 to 125": 4, "125 to 150": 2, "150 to 175": 1, "175 to 200": 1, "200 to 225": 2, "over 225": 4}, "percent_of_heat_by_branch": {"1": 22, "2": 34, "3": 32, "4": 2, "5": 1, "6": 2, "7 to 30": 7}, "modes_that_carry_the_most_heat": [{"branch": 3, "at": "q = (1/11, 0, 0)", "equivalent_wavevectors": 6, "frequency_cm-1": 46, "speed_km_per_s": 7.0, "lifetime_ps": 51, "percent_of_heat": 10.1}, {"branch": 2, "at": "q = (1/11, 0, 0)", "equivalent_wavevectors": 6, "frequency_cm-1": 24, "speed_km_per_s": 3.8, "lifetime_ps": 78, "percent_of_heat": 4.6}, {"branch": 3, "at": "q = (0, 0, 1/3)", "equivalent_wavevectors": 2, "frequency_cm-1": 47, "speed_km_per_s": 6.0, "lifetime_ps": 67, "percent_of_heat": 4.6}, {"branch": 3, "at": "q = (1/11, 0, 1/3)", "equivalent_wavevectors": 6, "frequency_cm-1": 65, "speed_km_per_s": 6.2, "lifetime_ps": 22, "percent_of_heat": 3.6}, {"branch": 2, "at": "q = (1/11, 0, 1/3)", "equivalent_wavevectors": 6, "frequency_cm-1": 35, "speed_km_per_s": 3.5, "lifetime_ps": 64, "percent_of_heat": 3.2}, {"branch": 1, "at": "q = (0, 1/11, 1/3)", "equivalent_wavevectors": 6, "frequency_cm-1": 33, "speed_km_per_s": 3.5, "lifetime_ps": 53, "percent_of_heat": 2.8}, {"branch": 2, "at": "q = (0, 1/11, 1/3)", "equivalent_wavevectors": 6, "frequency_cm-1": 36, "speed_km_per_s": 3.5, "lifetime_ps": 52, "percent_of_heat": 2.7}, {"branch": 3, "at": "q = (1/11, 1/11, 0)", "equivalent_wavevectors": 6, "frequency_cm-1": 77, "speed_km_per_s": 6.5, "lifetime_ps": 19, "percent_of_heat": 2.7}], "heat_capacity_weighted_anharmonic_linewidth_percent_of_frequency": 2.5, "cubic_forces_at_classical_thermal_displacements_percent_of_harmonic": 16, "four_phonon_percent_of_heat_carrying_phonons_scattering": 5, "tunnelling_percent_of_conductivity": 5}, "ground_state": {"method": "r²SCAN", "program": "dft", "energy_above_hull_meV_per_atom": 95, "magnetic_order": "none"}, "notes_on_the_results": {"notes": ["The conductivity would be 5% higher without four-phonon scattering, and unchanged in the relaxation-time approximation.", "Our own correction for the longest sound waves, which phono3py's mesh samples poorly, gives 16% of the conductivity.", "The grains' walls are taken to scatter every phonon. The conductivity in grains includes 0.39 W/(m K) of tunnelling, which was calculated again with the walls' scattering added to the modes' widths. The values by axis within one grain include tunnelling.", "Tunnelling isn't calculated again for the mean values without four-phonon scattering and with one isotope of each element, but is held at 0.39 W/(m K).", "By the fitted force constants, the lowest optical mode at Γ is 129 cm⁻¹, moving the atoms mostly along c, with 75% of its kinetic energy on In (50% on In1 and 25% on In2) and 13% on Ti; and the lowest mode of the waves that double the cell, at q = (1/2, 0, 1/2), is 78 cm⁻¹, with 56% of its kinetic energy on In (33% on In2 and 24% on In1), 24% on O (16% on O2) and 11% on Ca. A mode can be low because its atoms are heavy, so these shares needn't show which atom is held most loosely.", "A separate calculation of its harmonic spectrum, by frozen waves, found no imaginary mode at its own wavevectors."]}, "run_times": {"this_property": ["Drawing of randomly displaced supercells: 2 s on 4 vCPUs (AMD EPYC).", "r²SCAN single point, 116 runs: from 8 s (30 atoms, 9 k-points) to 45 s (50 atoms, 2×2×2 k-mesh) on 4 vCPUs (Intel Xeon), summing to 46 min.", "r²SCAN single point, 30 runs (50 atoms): from 4 s to 20 s (both of those: 9 k-points) on 16 vCPUs, summing to 6.0 min.", "r²SCAN DFPT permittivity and Born charges with their ground state (10 atoms, 98 k-points, further k-points of its own for the field's response): 11 s on 16 vCPUs (Intel Xeon).", "phono3py and FourPhonon, phonon Boltzmann transport with three-phonon scattering and randomly sampled four-phonon processes, after a fit of force constants to given forces (10 atoms, 1,089 three-phonon q-points): 5.5 min on 16 vCPUs (AMD EPYC).", "Together these used 6.2 vCPU-hours."]}}